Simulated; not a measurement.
{"series": "Ions by the loss of OH from GeH₄₋ₙ(OH)ₙ, in the gas", "what_changes": "the number of H ligands that OH replaces, n", "about": "These values are gathered from the members' own records, and the series may have further members that aren't given here. A pair of members is compared in the methods that have both. The methods disagree on it if two put it in opposite orders, each by more than any stated margin, and it's otherwise too close to tell if one is within that margin. Signs are counted likewise. A percentage is null where the mean size is within the margin. Agreement between methods doesn't show that they're right.", "quantities": [{"quantity": "the threshold at 0 K of dissociative attachment, with the electron on what is lost, in eV", "methods_and_checks": ["A threshold is the least energy that an electron has to bring for the parts at rest, with no barrier or resonance calculated, and a negative one means that the step gives out energy. Single points in PySCF, in a triple-zeta basis with diffuse functions (quadruple zeta for CCSD(T)), on ωB97X-D3(BJ) structures, with a shared spin–orbit shift and, unless the value is vertical, zero-point energy. A member may never have been made. Each ion has the lowest form that any start reached. Other isomers weren't searched for, and may lie lower. Thresholds of attachment aren't checked against measurements."], "members": [{"member": "e⁻ + GeH3(OH) → GeH3 + OH⁻", "ωB97M-V": 2.49, "PBE0-D3(BJ)": 2.51, "r²SCAN-D4": 2.45, "B2GP-PLYP-D3(BJ)": 2.51, "CCSD(T)": 2.5}, {"member": "e⁻ + GeH2(OH)2 → GeH2(OH) + OH⁻", "ωB97M-V": 2.7, "PBE0-D3(BJ)": 2.71, "r²SCAN-D4": 2.66, "B2GP-PLYP-D3(BJ)": 2.73, "CCSD(T)": 2.75}, {"member": "e⁻ + GeH(OH)3 → GeH(OH)2 + OH⁻", "ωB97M-V": 2.76, "PBE0-D3(BJ)": 2.76, "r²SCAN-D4": 2.68, "B2GP-PLYP-D3(BJ)": 2.78, "CCSD(T)": 2.84}, {"member": "e⁻ + Ge(OH)4 → Ge(OH)3 + OH⁻", "ωB97M-V": 2.71, "PBE0-D3(BJ)": 2.71, "r²SCAN-D4": 2.63, "B2GP-PLYP-D3(BJ)": 2.73, "CCSD(T)": 2.83}], "agreement": {"margin": 0.05, "all methods": {"on_each_member's_sign": {"agree": 4, "disagree": 0}, "on_each_pair's_order": {"agree": 3, "disagree": 0, "too_close_to_tell": 3}}, "PBE0-D3(BJ) against ωB97M-V": {"on_each_member's_sign": {"agree": 4, "disagree": 0}, "on_each_pair's_order": {"agree": 3, "disagree": 0, "too_close_to_tell": 3}, "mean_difference": 0.0075, "mean_absolute_difference_as_percent_of_the_mean_size": 0.3, "mean_absolute_difference_in_changes_between_members_as_percent_of_their_mean_size": 8.5}, "r²SCAN-D4 against ωB97M-V": {"on_each_member's_sign": {"agree": 4, "disagree": 0}, "on_each_pair's_order": {"agree": 3, "disagree": 0, "too_close_to_tell": 3}, "mean_difference": -0.06, "mean_absolute_difference_as_percent_of_the_mean_size": 2.3, "mean_absolute_difference_in_changes_between_members_as_percent_of_their_mean_size": 19.5}, "B2GP-PLYP-D3(BJ) against ωB97M-V": {"on_each_member's_sign": {"agree": 4, "disagree": 0}, "on_each_pair's_order": {"agree": 3, "disagree": 0, "too_close_to_tell": 3}, "mean_difference": 0.0225, "mean_absolute_difference_as_percent_of_the_mean_size": 0.8, "mean_absolute_difference_in_changes_between_members_as_percent_of_their_mean_size": 3.7}, "CCSD(T) against ωB97M-V": {"on_each_member's_sign": {"agree": 4, "disagree": 0}, "on_each_pair's_order": {"agree": 4, "disagree": 0, "too_close_to_tell": 2}, "mean_difference": 0.065, "mean_absolute_difference_as_percent_of_the_mean_size": 2.4, "mean_absolute_difference_in_changes_between_members_as_percent_of_their_mean_size": 43.9}}}, {"quantity": "the threshold at 0 K of dissociative ionisation, in eV", "methods_and_checks": ["A threshold is the least energy that an electron has to bring for the parts at rest, with no barrier or resonance calculated, and a negative one means that the step gives out energy. Single points in PySCF, in a triple-zeta basis with diffuse functions (quadruple zeta for CCSD(T)), on ωB97X-D3(BJ) structures, with a shared spin–orbit shift and, unless the value is vertical, zero-point energy. A member may never have been made. Each ion has the lowest form that any start reached. Other isomers weren't searched for, and may lie lower. The check that follows covers only the members that are marked as within it. On 16 measured thresholds of dissociative ionisation (of halomethanes, three hydrides and three carbonyls), ωB97M-V is off by a mean of 0.25 eV (2.1%), which passes the limit of 3% that was set beforehand, as do its trends."], "members": [{"member": "e⁻ + GeH3(OH) → GeH3⁺ + OH + 2 e⁻", "ωB97M-V": 12.09, "PBE0-D3(BJ)": 12.1, "r²SCAN-D4": 12.22, "B2GP-PLYP-D3(BJ)": 12.14, "CCSD(T)": 12.25}, {"member": "e⁻ + GeH2(OH)2 → GeH2(OH)⁺ + OH + 2 e⁻", "ωB97M-V": 11.89, "PBE0-D3(BJ)": 11.85, "r²SCAN-D4": 11.91, "B2GP-PLYP-D3(BJ)": 11.92, "CCSD(T)": 12.02}, {"member": "e⁻ + GeH(OH)3 → GeH(OH)2⁺ + OH + 2 e⁻", "ωB97M-V": 11.9, "PBE0-D3(BJ)": 11.83, "r²SCAN-D4": 11.87, "B2GP-PLYP-D3(BJ)": 11.93, "CCSD(T)": 12.03}, {"member": "e⁻ + Ge(OH)4 → Ge(OH)3⁺ + OH + 2 e⁻", "ωB97M-V": 12.11, "PBE0-D3(BJ)": 12.0, "r²SCAN-D4": 12.04, "B2GP-PLYP-D3(BJ)": 12.11, "CCSD(T)": 12.23}], "agreement": {"margin": 0.05, "all methods": {"on_each_member's_sign": {"agree": 4, "disagree": 0}, "on_each_pair's_order": {"agree": 4, "disagree": 0, "too_close_to_tell": 2}}, "PBE0-D3(BJ) against ωB97M-V": {"on_each_member's_sign": {"agree": 4, "disagree": 0}, "on_each_pair's_order": {"agree": 4, "disagree": 0, "too_close_to_tell": 2}, "mean_difference": -0.0525, "mean_absolute_difference_as_percent_of_the_mean_size": 0.5, "mean_absolute_difference_in_changes_between_members_as_percent_of_their_mean_size": 45.9}, "r²SCAN-D4 against ωB97M-V": {"on_each_member's_sign": {"agree": 4, "disagree": 0}, "on_each_pair's_order": {"agree": 4, "disagree": 0, "too_close_to_tell": 2}, "mean_difference": 0.0125, "mean_absolute_difference_as_percent_of_the_mean_size": 0.5, "mean_absolute_difference_in_changes_between_members_as_percent_of_their_mean_size": 76.5}, "B2GP-PLYP-D3(BJ) against ωB97M-V": {"on_each_member's_sign": {"agree": 4, "disagree": 0}, "on_each_pair's_order": {"agree": 4, "disagree": 0, "too_close_to_tell": 2}, "mean_difference": 0.0275, "mean_absolute_difference_as_percent_of_the_mean_size": 0.2, "mean_absolute_difference_in_changes_between_members_as_percent_of_their_mean_size": 17.6}, "CCSD(T) against ωB97M-V": {"on_each_member's_sign": {"agree": 4, "disagree": 0}, "on_each_pair's_order": {"agree": 4, "disagree": 0, "too_close_to_tell": 2}, "mean_difference": 0.135, "mean_absolute_difference_as_percent_of_the_mean_size": 1.1, "mean_absolute_difference_in_changes_between_members_as_percent_of_their_mean_size": 14.1}}}, {"quantity": "the threshold at 0 K of dissociative attachment, with the electron on what remains, in eV", "methods_and_checks": ["A threshold is the least energy that an electron has to bring for the parts at rest, with no barrier or resonance calculated, and a negative one means that the step gives out energy. Single points in PySCF, in a triple-zeta basis with diffuse functions (quadruple zeta for CCSD(T)), on ωB97X-D3(BJ) structures, with a shared spin–orbit shift and, unless the value is vertical, zero-point energy. A member may never have been made. Each ion has the lowest form that any start reached. Other isomers weren't searched for, and may lie lower. Thresholds of attachment aren't checked against measurements."], "members": [{"member": "e⁻ + GeH3(OH) → GeH3⁻ + OH", "ωB97M-V": 2.56, "PBE0-D3(BJ)": 2.51, "r²SCAN-D4": 2.48, "B2GP-PLYP-D3(BJ)": 2.72, "CCSD(T)": 2.66}, {"member": "e⁻ + GeH2(OH)2 → GeH2(OH)⁻ + OH", "ωB97M-V": 2.69, "PBE0-D3(BJ)": 2.67, "r²SCAN-D4": 2.66, "B2GP-PLYP-D3(BJ)": 2.85, "CCSD(T)": 2.83}, {"member": "e⁻ + GeH(OH)3 → GeH(OH)2⁻ + OH", "ωB97M-V": 2.51, "PBE0-D3(BJ)": 2.52, "r²SCAN-D4": 2.5, "B2GP-PLYP-D3(BJ)": 2.64, "CCSD(T)": 2.67}, {"member": "e⁻ + Ge(OH)4 → Ge(OH)3⁻ + OH", "ωB97M-V": 1.87, "PBE0-D3(BJ)": 1.92, "r²SCAN-D4": 1.9, "B2GP-PLYP-D3(BJ)": 2.01, "CCSD(T)": 2.09}], "agreement": {"margin": 0.05, "all methods": {"on_each_member's_sign": {"agree": 4, "disagree": 0}, "on_each_pair's_order": {"agree": 5, "disagree": 0, "too_close_to_tell": 1}}, "PBE0-D3(BJ) against ωB97M-V": {"on_each_member's_sign": {"agree": 4, "disagree": 0}, "on_each_pair's_order": {"agree": 5, "disagree": 0, "too_close_to_tell": 1}, "mean_difference": -0.0025, "mean_absolute_difference_as_percent_of_the_mean_size": 1.3, "mean_absolute_difference_in_changes_between_members_as_percent_of_their_mean_size": 13.1}, "r²SCAN-D4 against ωB97M-V": {"on_each_member's_sign": {"agree": 4, "disagree": 0}, "on_each_pair's_order": {"agree": 5, "disagree": 0, "too_close_to_tell": 1}, "mean_difference": -0.0225, "mean_absolute_difference_as_percent_of_the_mean_size": 1.6, "mean_absolute_difference_in_changes_between_members_as_percent_of_their_mean_size": 13.9}, "B2GP-PLYP-D3(BJ) against ωB97M-V": {"on_each_member's_sign": {"agree": 4, "disagree": 0}, "on_each_pair's_order": {"agree": 5, "disagree": 0, "too_close_to_tell": 1}, "mean_difference": 0.148, "mean_absolute_difference_as_percent_of_the_mean_size": 6.1, "mean_absolute_difference_in_changes_between_members_as_percent_of_their_mean_size": 4.4}, "CCSD(T) against ωB97M-V": {"on_each_member's_sign": {"agree": 4, "disagree": 0}, "on_each_pair's_order": {"agree": 5, "disagree": 0, "too_close_to_tell": 1}, "mean_difference": 0.155, "mean_absolute_difference_as_percent_of_the_mean_size": 6.4, "mean_absolute_difference_in_changes_between_members_as_percent_of_their_mean_size": 15.1}}}]}